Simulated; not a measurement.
{"material": "amorphous SiO₂/largely crystalline HfO₂ with an oxide layer of 50% Nb and 50% Sn", "family": "dipole layers between amorphous silica and largely crystalline hafnia", "design": {"dopant": "Sn", "codopant": "Nb", "share": 50}, "added_cations_1e14_per_cm2": {"Nb": 3.63, "Sn": 3.63}, "method": "Learned potentials made this structure. NEP89 quenched the two films, and PET-MAD relaxed them, and then, with every mass set to 25 u, melted the middle of the stack at 5000 K, held it at 3200 K for 4.5 ps, cooled it to 1400 K in 9 ps and then to 100 K, and relaxed it. r²SCAN at 500 eV (PAW, Γ point, dipole correction) then relaxed it for up to 12 steps, towards 0.12 eV/Å. Atoms tagged 0 stayed where the potentials put them, and those tagged 2 moved as one body. The undoped stacks' and crystalline oxides' values were calculated beforehand in the DFT code, with the same PAW files. A threshold shift is the vacuum step of a blank, which is the same stack with a layer of HfO₂, less this stack's.", "check_against_measurements": "This method missed its check: for six elements, differences between mean shifts were 0.32 V off, where 0.25 was allowed and predicting no change gives 0.44. That supports a large change's direction, and not its size. The other quantities are unchecked. No measured shift was compared for Nb. No measured shift was compared for Sn.", "limits": "There is no silicon channel, gate metal or fixed charge, and the layer was put at the interface by hand. The potentials have no explicit long-range electrostatics. PET-MAD's energies favour large dipoles more than r²SCAN's do, so it probably exaggerates differences between layers. The slab's free faces can set its gap. The melt's height is fixed by an assumed volume for each oxide, which the added thickness mostly repeats.", "note": "This is one small glass. Its step scatters from glass to glass by 0.6 to 1.2 V, depending on the layer, so only the mean of many is a prediction. A state's shares are as the DFT code divides it among the atoms, and another division would give other shares.", "zero_of_the_shifts": "The blank only adds HfO₂ to HfO₂, which should shift nothing, yet its vacuum step lies 0.26 ± 0.05 V from that of the stack with no layer, for an unknown cause. So the zero of these shifts is unsure by about that much, and those from the blank were mostly more negative than the measured ones. This layer's mean shift is negative from the blank and positive from the stack with no layer, so the calculation doesn't show which way it moves a threshold.", "threshold_shift_of_all_cells_V": {"mean": -0.095, "standard_error": 0.073, "cells": 119, "mean_from_the_stack_with_no_layer": 0.182}, "r2SCAN": {"vacuum_step_hafnia_less_silica_eV": -0.508, "slab_gap_eV": 2.372, "highest_filled_state_shares": {"O": 0.95, "Si": 0.0, "Hf": 0.05, "Sn": 0.0, "Nb": 0.0}, "lowest_empty_state_shares": {"O": 0.54, "Si": 0.03, "Hf": 0.01, "Sn": 0.36, "Nb": 0.06}, "threshold_shift_V": -1.041, "largest_force_left_eV_per_angstrom": 0.079, "dopants": {"Nb": {"effective_coordination_number": 5.24, "oxygen_bond_angstrom": 1.958, "share_of_its_oxygens_on_Si": 0.1, "share_of_its_oxygens_on_Hf": 0.71}, "Sn": {"effective_coordination_number": 4.37, "oxygen_bond_angstrom": 1.985, "share_of_its_oxygens_on_Si": 0.47, "share_of_its_oxygens_on_Hf": 0.24}}, "Si_O_Si_bridges": 42, "oxygens_on_one_Si": 12, "O_O_bonds": 0}, "structure_from_the_learned_potentials": {"cell_angstrom": [10.5, 10.5, 30.0], "elements": "O O Si O O O O O O O Si O O O Si Si O O Si Si O O Si Si O O Si O Si Si O Si Si Si Si Si O Si Si O Si O Si O O O O O Si O O O O O O Si O O O O O O O Si O O Si O O O O O Hf O O Hf O O O O O Hf Hf Hf O Hf O O O O Hf O O O Hf O O Hf Hf O O O O O O O Hf O O O Hf Hf Hf O O O O O O O O Hf O O O Hf Hf Hf O Hf O Hf O O Hf O O O O Hf Hf Hf O O O O O O Sn Nb O O Sn O O O O O O O O O O Nb Sn O Sn O Nb Nb", "tags": "01011101001011010000100101111100011100000000010100001111011111011111100021121221221111222221221111221121121221112112212122112112122221121122122111111111111111111111111111", "positions_angstrom": [[8.918, 8.432, 8.579], [6.097, 0.104, 11.478], [9.775, 1.052, 7.345], [8.211, 10.402, 10.191], [9.543, 8.49, 11.364], [5.049, 8.809, 12.803], [4.837, 8.443, 8.177], [10.024, 7.479, 13.764], [6.283, 1.078, 8.792], [0.777, 1.049, 6.758], [4.894, 7.23, 13.687], [5.702, 6.305, 5.748], [0.803, 10.319, 10.82], [4.865, 6.671, 10.163], [7.134, 6.383, 6.62], [0.422, 3.968, 15.092], [3.78, 4.45, 5.493], [2.109, 9.531, 5.633], [1.842, 8.138, 6.474], [5.511, 2.351, 8.147], [7.616, 8.797, 13.013], [2.535, 3.349, 7.447], [4.111, 5.93, 6.144], [7.859, 3.893, 10.577], [6.579, 3.515, 7.924], [3.777, 3.523, 16.115], [0.522, 1.246, 10.165], [6.772, 10.178, 18.97], [9.286, 8.695, 13.037], [8.522, 8.824, 10.102], [4.159, 5.885, 7.768], [8.142, 3.76, 7.646], [2.794, 3.078, 9.016], [10.326, 3.654, 12.158], [2.29, 5.263, 11.054], [8.422, 4.515, 16.906], [8.94, 2.442, 7.045], [2.239, 0.499, 6.331], [9.228, 8.556, 6.988], [8.087, 7.658, 6.218], [5.133, 6.892, 8.611], [8.111, 5.044, 6.621], [3.501, 2.99, 6.182], [4.367, 2.756, 9.216], [4.866, 2.257, 6.672], [10.459, 2.282, 11.287], [2.849, 6.98, 5.825], [6.453, 4.684, 10.752], [3.508, 9.333, 8.506], [3.264, 0.193, 7.612], [6.653, 6.576, 8.163], [2.259, 8.384, 8.043], [7.026, 8.239, 10.577], [3.906, 10.162, 15.61], [1.997, 6.841, 10.874], [6.48, 9.036, 11.891], [0.204, 7.961, 6.531], [2.286, 4.468, 9.653], [7.415, 2.339, 10.799], [5.722, 6.344, 12.615], [3.407, 6.812, 13.916], [10.425, 2.271, 18.898], [8.663, 4.085, 9.157], [6.966, 0.901, 10.278], [3.417, 9.498, 10.109], [1.848, 8.855, 13.141], [5.216, 5.562, 11.289], [1.897, 1.871, 9.578], [1.116, 4.617, 11.962], [9.102, 10.183, 6.736], [2.8, 1.732, 5.4], [9.939, 0.973, 8.965], [10.368, 8.021, 24.173], [2.966, 7.59, 18.836], [10.432, 10.286, 18.954], [6.867, 2.773, 24.176], [5.401, 4.198, 18.949], [1.62, 4.066, 24.548], [3.367, 1.298, 22.786], [1.55, 5.216, 21.031], [10.366, 9.273, 22.59], [3.368, 2.772, 24.174], [3.195, 9.098, 17.149], [10.33, 9.021, 20.48], [9.519, 10.05, 13.985], [8.802, 6.338, 19.157], [8.618, 1.628, 24.6], [3.367, 6.549, 22.788], [6.869, 6.548, 22.788], [8.616, 9.316, 24.548], [8.618, 5.436, 23.075], [5.424, 5.726, 17.049], [10.368, 6.55, 22.784], [1.616, 1.626, 24.598], [1.623, 1.146, 19.206], [2.161, 0.751, 17.151], [4.963, 8.202, 17.501], [10.379, 3.668, 20.441], [3.368, 8.022, 24.175], [5.117, 1.626, 24.599], [6.721, 0.61, 14.569], [10.172, 3.423, 13.743], [10.367, 1.299, 22.787], [1.459, 2.715, 15.406], [8.714, 0.971, 16.917], [5.118, 6.876, 24.6], [4.817, 6.328, 18.984], [6.867, 9.272, 22.591], [10.367, 4.023, 22.593], [6.891, 2.117, 18.974], [6.807, 8.856, 20.441], [8.734, 1.078, 19.121], [6.869, 8.021, 24.175], [8.61, 7.872, 20.585], [1.667, 2.716, 20.645], [5.113, 4.067, 24.548], [8.614, 4.068, 24.55], [1.58, 7.824, 20.882], [6.868, 1.299, 22.788], [3.499, 2.106, 19.192], [8.62, 6.876, 24.6], [5.117, 0.186, 23.075], [5.012, 7.826, 20.492], [1.652, 10.414, 20.897], [3.367, 4.022, 22.59], [3.587, 3.702, 20.471], [6.937, 3.731, 20.376], [1.616, 0.186, 23.072], [5.11, 5.223, 20.963], [5.117, 5.436, 23.075], [5.117, 9.316, 24.548], [8.616, 0.187, 23.075], [6.867, 4.021, 22.592], [0.104, 5.117, 18.999], [3.339, 8.961, 20.541], [1.616, 9.317, 24.546], [8.653, 2.567, 20.659], [5.832, 7.565, 14.904], [3.368, 9.271, 22.591], [10.368, 2.772, 24.176], [6.594, 7.346, 16.701], [1.617, 5.436, 23.075], [1.616, 6.876, 24.6], [5.288, 2.468, 20.826], [1.866, 8.084, 16.153], [3.786, 4.895, 11.65], [9.828, 4.011, 16.304], [6.88, 7.115, 18.925], [5.513, 3.632, 17.042], [1.527, 6.374, 19.528], [8.57, 5.179, 20.879], [8.372, 6.175, 16.924], [1.929, 8.78, 11.218], [8.928, 4.352, 11.684], [8.647, 10.389, 20.866], [3.058, 5.15, 19.041], [3.758, 1.608, 13.974], [7.86, 8.936, 16.23], [3.453, 10.153, 18.94], [8.147, 4.356, 18.535], [5.02, 1.597, 17.259], [1.137, 5.385, 14.912], [10.498, 7.537, 18.96], [3.065, 1.831, 15.831], [1.467, 7.28, 14.401], [5.079, 10.364, 20.906], [4.937, 0.064, 14.016], [7.237, 3.752, 16.103], [8.289, 10.488, 15.449], [5.253, 1.135, 19.27]]}, "structure_after_r2SCAN": {"cell_angstrom": [10.5, 10.5, 30.0], "elements": "O O Si O O O O O O O Si O O O Si Si O O Si Si O O Si Si O O Si O Si Si O Si Si Si Si Si O Si Si O Si O Si O O O O O Si O O O O O O Si O O O O O O O Si O O Si O O O O O Hf O O Hf O O O O O Hf Hf Hf O Hf O O O O Hf O O O Hf O O Hf Hf O O O O O O O Hf O O O Hf Hf Hf O O O O O O O O Hf O O O Hf Hf Hf O Hf O Hf O O Hf O O O O Hf Hf Hf O O O O O O Sn Nb O O Sn O O O O O O O O O O Nb Sn O Sn O Nb Nb", "tags": "01011101001011010000100101111100011100000000010100001111011111011111100021121221221111222221221111221121121221112112212122112112122221121122122111111111111111111111111111", "positions_angstrom": [[8.918, 8.432, 8.579], [6.089, 0.084, 11.464], [9.775, 1.052, 7.345], [8.21, 10.391, 10.196], [9.545, 8.436, 11.305], [5.008, 8.742, 12.634], [4.837, 8.443, 8.177], [9.985, 7.384, 13.694], [6.283, 1.078, 8.792], [0.777, 1.049, 6.758], [4.842, 7.219, 13.58], [5.702, 6.305, 5.748], [0.803, 10.298, 10.772], [4.868, 6.652, 10.159], [7.134, 6.383, 6.62], [0.438, 3.905, 15.042], [3.78, 4.45, 5.493], [2.109, 9.531, 5.633], [1.842, 8.138, 6.474], [5.511, 2.351, 8.147], [7.603, 8.714, 12.936], [2.535, 3.349, 7.447], [4.111, 5.93, 6.144], [7.862, 3.881, 10.576], [6.579, 3.515, 7.924], [3.782, 3.538, 15.823], [0.539, 1.239, 10.149], [6.731, 10.153, 18.761], [9.278, 8.619, 12.969], [8.514, 8.812, 10.083], [4.159, 5.885, 7.768], [8.142, 3.76, 7.646], [2.794, 3.078, 9.016], [10.333, 3.651, 12.128], [2.283, 5.258, 11.027], [8.377, 4.465, 16.727], [8.94, 2.442, 7.045], [2.239, 0.499, 6.331], [9.228, 8.556, 6.988], [8.087, 7.658, 6.218], [5.133, 6.892, 8.611], [8.111, 5.044, 6.621], [3.501, 2.99, 6.182], [4.367, 2.756, 9.216], [4.866, 2.257, 6.672], [10.476, 2.294, 11.243], [2.849, 6.98, 5.825], [6.446, 4.65, 10.715], [3.508, 9.333, 8.506], [3.264, 0.193, 7.612], [6.653, 6.576, 8.163], [2.259, 8.384, 8.043], [7.008, 8.228, 10.495], [3.913, 10.081, 15.37], [2.006, 6.831, 10.801], [6.47, 8.984, 11.824], [0.204, 7.961, 6.531], [2.254, 4.458, 9.631], [7.431, 2.323, 10.802], [5.716, 6.275, 12.596], [3.355, 6.775, 13.763], [10.339, 2.229, 18.682], [8.663, 4.085, 9.157], [6.97, 0.894, 10.278], [3.42, 9.503, 10.105], [1.78, 8.818, 13.09], [5.209, 5.515, 11.265], [1.918, 1.848, 9.556], [1.098, 4.643, 11.936], [9.102, 10.183, 6.736], [2.8, 1.732, 5.4], [9.939, 0.973, 8.965], [10.32, 7.955, 23.944], [2.914, 7.589, 18.626], [10.361, 10.25, 18.733], [6.82, 2.708, 23.946], [5.328, 4.175, 18.713], [1.573, 4.001, 24.318], [3.32, 1.232, 22.556], [1.552, 5.14, 20.791], [10.318, 9.207, 22.36], [3.32, 2.706, 23.944], [3.19, 9.104, 16.949], [10.283, 8.975, 20.252], [9.536, 9.998, 13.845], [8.761, 6.299, 18.956], [8.57, 1.562, 24.37], [3.32, 6.483, 22.558], [6.821, 6.482, 22.558], [8.568, 9.251, 24.318], [8.57, 5.37, 22.845], [5.409, 5.713, 16.825], [10.321, 6.485, 22.554], [1.569, 1.56, 24.368], [1.533, 1.114, 18.974], [2.162, 0.647, 16.954], [4.948, 8.176, 17.346], [10.288, 3.61, 20.219], [3.32, 7.956, 23.945], [5.07, 1.56, 24.37], [6.703, 0.54, 14.403], [10.194, 3.36, 13.692], [10.32, 1.234, 22.558], [1.462, 2.666, 15.367], [8.669, 0.961, 16.719], [5.071, 6.81, 24.37], [4.77, 6.313, 18.756], [6.819, 9.206, 22.362], [10.319, 3.957, 22.364], [6.779, 2.089, 18.709], [6.775, 8.812, 20.221], [8.627, 1.026, 18.912], [6.821, 7.955, 23.945], [8.577, 7.814, 20.376], [1.589, 2.657, 20.411], [5.066, 4.001, 24.319], [8.567, 4.002, 24.32], [1.536, 7.753, 20.676], [6.82, 1.233, 22.558], [3.42, 2.112, 18.936], [8.572, 6.81, 24.37], [5.07, 0.12, 22.845], [4.971, 7.787, 20.278], [1.615, 10.348, 20.638], [3.32, 3.956, 22.36], [3.48, 3.692, 20.232], [6.855, 3.692, 20.149], [1.569, 0.12, 22.843], [5.053, 5.169, 20.726], [5.07, 5.37, 22.846], [5.069, 9.25, 24.318], [8.569, 0.121, 22.845], [6.82, 3.955, 22.362], [0.05, 5.078, 18.809], [3.302, 8.918, 20.323], [1.568, 9.251, 24.316], [8.549, 2.5, 20.43], [5.751, 7.66, 14.78], [3.32, 9.205, 22.361], [10.32, 2.706, 23.946], [6.58, 7.349, 16.536], [1.569, 5.371, 22.846], [1.569, 6.81, 24.37], [5.196, 2.417, 20.594], [1.822, 8.057, 16.039], [3.775, 4.85, 11.601], [9.804, 3.958, 16.203], [6.849, 7.106, 18.719], [5.474, 3.623, 16.81], [1.484, 6.346, 19.313], [8.52, 5.116, 20.658], [8.337, 6.124, 16.743], [1.924, 8.761, 11.186], [8.925, 4.346, 11.68], [8.587, 10.318, 20.642], [3.001, 5.139, 18.786], [3.746, 1.595, 13.795], [7.914, 8.873, 16.073], [3.516, 10.138, 18.741], [8.08, 4.307, 18.348], [4.894, 1.598, 16.983], [1.148, 5.325, 14.862], [10.456, 7.502, 18.737], [3.114, 1.79, 15.68], [1.427, 7.212, 14.326], [5.047, 10.326, 20.692], [4.926, 0.062, 13.793], [7.211, 3.708, 15.896], [8.277, 10.441, 15.283], [5.148, 1.104, 19.092]]}, "run_times": ["melt and quench of 2 cells with the learned potential PET-MAD, 64 runs (170 atoms): 2,131 to 8,545 s each on 4 vCPUs (AMD EPYC, Intel Xeon).", "r²SCAN relaxation, 128 runs (170 atoms): 104 to 881 s each on 16 vCPUs (AMD EPYC, Intel Xeon).", "HSE06 single point, 3 runs (170 atoms): 659 to 1,040 s each on 16 vCPUs (AMD EPYC, Intel Xeon)."]}